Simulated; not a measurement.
{"formula": "YAlO3", "space_group": "Cmcm", "property": "electric field gradients and quadrupole couplings", "method": {"name": "r²SCAN", "program": "dft", "known_error": "In our tests on 74 crystals, 83 quadrupole couplings of various elements lay typically 10% from the measured ones, and within 25% four times in five, though small ones can be far off."}, "notes": ["The gradients are for atoms at rest. Vzz is the tensor's principal value of largest size. A coupling is the size of eQVzz/h, for the isotope's tabulated quadrupole moment Q (Stone, IAEA, INDC(NDS)-0833, 2021). A site's number counts its element's sites in the structure's order.", "The remaining notes are on the crystal's structure and ground state.", "The gap in r²SCAN is typically 20 to 30% too narrow, by our tests."], "caution": "Some of these results are doubtful; see the notes after them.", "values": {"sites": {"Y1": {"Vzz_1e21_V_per_m2": -12.1, "asymmetry": 0.57}, "Y2": {"Vzz_1e21_V_per_m2": 8.13, "asymmetry": 0.56}, "Al1": {"Vzz_1e21_V_per_m2": 3.62, "asymmetry": 0.91, "Vzz_axis": "along b", "isotope": "27Al", "quadrupole_coupling_size_MHz": 12.8, "highest_NQR_line_MHz": 3.44}, "Al2": {"Vzz_1e21_V_per_m2": -3.97, "asymmetry": 0.78, "Vzz_axis": "along c", "isotope": "27Al", "quadrupole_coupling_size_MHz": 14.1, "highest_NQR_line_MHz": 3.86}, "O1": {"Vzz_1e21_V_per_m2": -0.75, "asymmetry": 0.13, "isotope": "17O", "quadrupole_coupling_size_MHz": 0.464, "highest_NQR_line_MHz": 0.139}, "O2": {"Vzz_1e21_V_per_m2": 2.72, "asymmetry": 0.33, "isotope": "17O", "quadrupole_coupling_size_MHz": 1.68, "highest_NQR_line_MHz": 0.495}, "O3": {"Vzz_1e21_V_per_m2": 0.88, "asymmetry": 0.69, "isotope": "17O", "quadrupole_coupling_size_MHz": 0.545, "highest_NQR_line_MHz": 0.152}, "O4": {"Vzz_1e21_V_per_m2": 1.44, "asymmetry": 0.52, "isotope": "17O", "quadrupole_coupling_size_MHz": 0.89, "highest_NQR_line_MHz": 0.255}}}, "structure": {"cell": {"a": 11.502, "b": 6.621, "c": 10.081}, "sites": [["Y", "4a", 0, 0, 0], ["Y", "8e", 0.3309, 0, 0], ["Al", "4c", 0, 0.3917, 0.25], ["Al", "8g", 0.1353, 0.8013, 0.25], ["O", "4c", 0, 0.9286, 0.25], ["O", "8f", 0, 0.3135, 0.0836], ["O", "8g", 0.1293, 0.5346, 0.25], ["O", "16h", 0.1775, 0.156, 0.588]], "relaxed_in": "r²SCAN", "starting_structure": "a calculated one from the Materials Project"}, "ground_state": {"method": "r²SCAN", "program": "dft", "energy_above_hull_meV_per_atom": 76, "magnetic_order": "none"}, "notes_on_the_results": {"notes": ["By Löwdin's projections, Al1's p orbital along the axis of Vzz holds 0.37 electrons, and the two across it 0.44 each on average; Al2's p orbital along the axis of Vzz holds 0.47 electrons, and the two across it 0.40 each on average. These counts move charge from anions to cations, so they compare only between sites with like neighbours, and to about 0.03 electron. In our tests an imbalance of under 0.2 electron followed the gradient poorly.", "Where the asymmetry is near 1, Vzz's sign and axis say little.", "The remaining notes are on the crystal's structure and ground state.", "The crystal lies 76 meV per atom above another structure of this formula, one from the Materials Project in space group Pnma."]}, "run_times": {"this_property": ["r²SCAN single point with electric field gradients (30 atoms, 108 k-points): 8 s on 16 vCPUs (AMD EPYC).", "r²SCAN single point (30 atoms, 108 k-points): 12 s on 16 vCPUs (AMD EPYC).", "Together these used 5.3 vCPU-minutes."]}}